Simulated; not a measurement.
{"formula": "Ba2PtZn3", "space_group": "Fmmm", "property": "surface energy and work function", "of": {"face": "(0 0 1)", "termination": "half a plane of Ba, with 2 Zn at 1.32 Å beneath it as cut"}, "method": {"name": "r²SCAN on a slab", "program": "dft", "known_error": "In our r²SCAN tests, work functions were 0.2 eV too low on average and up to 0.7 (37 faces of 16 crystals), and five elements' mean surface energies within 21% of measurement; compounds' are untested."}, "notes": ["The surface stress is rough: in our test on one face of a metal, it went from 0.8 to 1.9 N/m with the mesh and the thickness.", "The cut leaves half of one plane on each side, and a face that ends in a whole plane can have very different values.", "The cut breaks 23.9 Ba–Zn (3.44 to 3.55 Å), 4.8 Ba–Pt (3.38 Å) and 4.8 Zn–Zn (2.65 Å) bonds per nm², for the two new faces together.", "The slab is bare and stoichiometric. A learned potential (PET-OMat) chose its cut and starting positions, from which r²SCAN relaxed it. A reconstruction may have been missed, and no other thickness was tried.", "The values leave out spin–orbit coupling."], "structure": {"cell": {"a": 9.132, "b": 9.164, "c": 15.494}, "sites": [["Ba", "8f", 0.25, 0.25, 0.25], ["Ba", "8g", 0.2433, 0, 0], ["Pt", "8i", 0, 0, 0.1641], ["Zn", "8i", 0, 0, 0.3292], ["Zn", "16m", 0, 0.2469, 0.0854]], "relaxed_in": "r²SCAN", "starting_structure": "a calculated one from the Alexandria database", "slab": {"atoms": 48, "thickness_A": 15.5, "surface_cell": {"a": 9.13, "b": 9.16, "gamma": 90.0}}}, "values": {"surface_energy_J_per_m2": 0.76, "work_function_eV": 2.0, "tensile_surface_stress_averaged_over_directions_N_per_m": 0.0, "outer_atoms_move_out_from_slab_middle_A": {"Ba": -0.15}}, "ground_state": {"method": "r²SCAN", "program": "dft", "energy_above_hull_meV_per_atom": 46, "magnetic_order": "none"}, "notes_on_the_results": {"notes": ["Another cut of this face gives 0.74 J/m², as the mean of its two sides."]}, "run_times": {"this_property": ["The learned potential PET-OMat, first guess at the structure, which DFT may not use (12 atoms): 7 s on 4 vCPUs (AMD EPYC).", "The learned potential PET-OMat, screening and relaxations of candidate slabs, 3 runs (at most 112 atoms): from 35 s (1 face) to 5.8 min (13 faces) on 16 vCPUs, summing to 7.4 min.", "r²SCAN relaxation in a fixed cell, 5 runs (cell with vacuum): from 29 s (36 atoms, 25 k-points, 4 steps) to 1.8 min (48 atoms, 16 k-points, 5 steps) on 16 vCPUs, summing to 5.7 min.", "r²SCAN single point, 9 runs: from 25 s (12 atoms, 693 k-points) to 1.9 min (48 atoms, 36 k-points, cell with vacuum) on 16 vCPUs, summing to 9.8 min.", "Together these used 6.1 vCPU-hours.", "These runs were for 5 cuts of its faces together."]}}